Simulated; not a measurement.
{"formula": "ZnV2O6", "space_group": "C2/m", "property": "point defect", "of": {"defect": "interstitial V"}, "method": {"name": "r²SCAN supercell at one k-point, searched from several starting structures in PBEsol, corrected for its size, and set against HSE06's band edges, with the energies of the states that are stable or nearly so from a larger supercell of 144 atoms", "program": "VASP 6.6.1, with our DFT code for the band edges and the permittivity, and pydefect 0.10.1 for the correction", "known_error": "This sort of defect wasn't checked systematically, but donors' levels deeper than 0.1 eV were 0.4 eV from measured ones on average, and anion vacancies' 0.6 eV; formation energies were 0.5 eV off for Schottky and Frenkel pairs, nearly all in halides, and a like calculation of neutral oxygen vacancies was 0.8 eV off; those tests had no larger supercell."}, "notes": ["Charges from +5 to +1 were calculated, in a supercell of 72 atoms whose images lie 9.6 Å apart. There, at one mean-value k-point, away from Γ, VASP relaxed 44 defect structures with PBEsol, and then, with r²SCAN, the best at each charge that the defect held. A relaxation stops, often at its first step in the second functional, once it is predicted to gain under 4 meV more in the first or 8 meV in the second, and that gain is counted. One that runs out of steps may have up to 50 meV left. The size correction (after Kumagai and Oba) uses a static permittivity of 10 to 27 by axis.", "The remaining notes are on the crystal's structure and ground state.", "A measured crystal that otherwise matches it is reported with a distortion to a lower symmetry, which the calculated one lacks.", "In our tests on thirteen oxides of pentavalent V, the gap in r²SCAN was from 13% narrower than the measured one to 30% wider, and more often wider."], "caution": "Some of these results are doubtful; see the notes after them.", "structure": {"cell": {"a": 9.265, "b": 3.478, "c": 6.632, "beta": 110.34}, "sites": [["Zn", "2a", 0, 0, 0], ["V", "4i", 0.1958, 0, 0.6607], ["O", "4i", 0.0379, 0, 0.7276], ["O", "4i", 0.3059, 0, 0.4325], ["O", "4i", 0.3458, 0, 0.8888]], "relaxed_in": "r²SCAN", "starting_structure": "a calculated one from the Materials Project"}, "values": {"host_band_gap_eV": 3.81, "stable_charges": [5, 4, 2, 1, 0], "further_charges_may_be_stable": true, "transition_levels": [{"charges": "+5/+4", "above_valence_band_eV": 1.73, "below_conduction_band_eV": 2.09}, {"charges": "+4/+2", "above_valence_band_eV": 2.06, "below_conduction_band_eV": 1.76}, {"charges": "+2/+1", "above_valence_band_eV": null, "below_conduction_band_eV": null}, {"charges": "+1/0", "above_valence_band_eV": null, "below_conduction_band_eV": null}], "formation_energy_with_fermi_level_at_valence_band_top_eV": {"+5": -8.58, "+4": -6.85, "+3": -4.7, "+2": -2.74, "+1": null, "0": null}, "formation_energy_with_fermi_level_in_mid_gap_eV": 0.78, "growth_for_these_energies": {"favours_the_defect": "most", "chemical_potentials_from_elements_at_0_K_eV": {"V": -5.22}, "in_equilibrium_with": ["solid Zn₂V₂O₇ from the Materials Project", "solid V₆O₁₃ from the Materials Project"]}, "opposite_growth": {"chemical_potentials_from_elements_at_0_K_eV": {"V": -5.91}, "in_equilibrium_with": ["O₂ gas at 1000 K and 1 bar", "solid Zn₂V₂O₇ from the Materials Project"], "adds_to_formation_energy_eV": 0.69}, "unpaired_electrons": {"+5": 0, "+4": 1, "+2": 3, "+1": 2}, "capture_of_a_carrier": {"charge_before": 2, "captures": "hole", "zero_phonon_line_eV": 1.96, "relaxation_energy_eV": 0.38, "mean_phonon_energy_meV": 76, "huang_rhys_factor": null, "classical_barrier_to_nonradiative_capture_eV": 1.64, "emission_peak_if_radiative_eV": 1.58, "emission_width_at_300_K_eV": 0.42}}, "ground_state": {"method": "r²SCAN", "program": "our DFT code", "energy_above_hull_meV_per_atom": 4, "magnetic_order": "none"}, "repeats": [{"of": "the study of a defect", "report": ["Where the record gives no value, any figure that this repeat has for it isn't a value either.", "With r²SCAN, our DFT code recomputed the charge states that are stable or nearly so, on VASP's structures, with its own PAW files and elemental energies. The conditions of growth, the permittivity and HSE06's shift of the band edges weren't recomputed. Our DFT code's orbitals weren't examined, so VASP's runs decide which states count, and which of them move with a band edge. The larger supercell wasn't repeated, so our DFT code's energies are the first one's, with the changes that VASP found in the larger. VASP's values are in brackets. Counting from the valence-band top, it has (+5/+4) at 1.84 eV (1.73 eV); (+4/+2) at 2.14 eV (2.05 eV); (+2/+1) at 3.35 eV (3.25 eV); (+1/0) not settled (not settled). The defect's formation energy in mid-gap is 0.57 eV (0.78 eV), and its cost there from its element is −4.66 eV (−4.44 eV), and its emission peaks at 1.60 eV (1.58 eV). The band is 0.45 eV wide (0.42 eV) at 300 K, but that keeps the phonons' energy from VASP's forces. The light is that of the transition that was picked from VASP's levels, and its relaxation is 0.44 eV (0.38 eV).", "The repeat doesn't remove any doubt that the notes give."], "run_times": {"this_calculation": ["Our DFT code, r²SCAN single point, 7 runs (1 k-point): from 20 s (73 atoms, charged cell) to 43 s (73 atoms, spin-polarised, charged cell) on 4 vCPUs (AMD EPYC), summing to 4.0 min.", "pydefect, finite-size charge corrections, 6 runs: 2 to 3 s each on 4 vCPUs (AMD EPYC), summing to 15 s.", "Our DFT code, r²SCAN single point with band energies (9 atoms, 240 k-points, bands at 26 k-points): 12 s on 4 vCPUs (AMD EPYC).", "Together these used 18 vCPU-minutes."]}}], "notes_on_the_results": {"notes": ["Aligned by the mean electrostatic potential, HSE06's valence-band top lies 0.71 eV below r²SCAN's, and its conduction-band bottom 0.53 eV above r²SCAN's, whose gap is 2.58 eV with the supercell's settings. Unless it is said below, a deep level stays put while those edges move, so its depth changes by that edge's shift.", "With r²SCAN, VASP also relaxed the states that are stable or nearly so in a larger supercell, of 144 atoms whose images lie 12.6 Å apart, and corrected them likewise. That changed their energies by −0.16 eV at +5, −0.08 eV at +4, +0.09 eV at +3, +0.06 eV at +2 and +0.09 eV at +1. The results include those changes, while the structures, the relaxation that follows a capture and any other state's energy are the first cell's. Counting from the valence-band top, the first cell alone gave (+5/+4) at 1.64 eV; (+4/+3) at 1.98 eV; (+3/+2) at 1.99 eV; (+2/+1) at 3.22 eV; (+1/0) not settled. Not all of that is settled.", "The level (+4/+2) takes more than one electron at once, but there the charge +3 lies 0.10 eV higher, so near that a negative U isn't shown. The level (+1/0) isn't given: a further electron may well be held like the one before it, but this method can't show how deeply. It isn't known whether the defect can turn negative. It isn't clear whether one of its orbitals shifts with a band edge from r²SCAN to HSE06, which leaves its level (+2/+1) unsettled.", "At a charge of +2, with three unpaired electrons and 73% of the atoms' spin on five V, it has 4 O at 1.67 to 1.90 Å, and 2 Zn atoms have moved 0.8 Å away from it. At a charge of +4, with one unpaired electron and 73% of the atoms' spin on two V, it has 4 O at 1.66 to 1.86 Å, and 2 Zn atoms have moved 0.7 to 0.8 Å away from it. At a charge of +1, with two unpaired electrons and 58% of the atoms' spin on two V, it has 5 O at 1.70 to 1.96 Å, and one Zn atom has moved 0.8 Å away from it. At a charge of +5, it has 4 O at 1.65 to 1.88 Å, and 2 Zn atoms have moved 0.7 to 0.8 Å away from it.", "These energies put the crystal 4 meV per atom above its competing phases of other formulas, which is within the functional's error, so it is taken as level with them, which narrows the chemical potentials' range or fixes them. From its element at 0 K, whatever else that would form, it costs 5.22 eV less.", "At a charge of +2 the defect can capture a hole from the valence-band top, which frees 1.96 eV. The atoms then move, by 6.0 amu^½ Å in mass-weighted distance, and give 0.38 eV to phonons, so the emission peaks at 1.58 eV. Of that relaxation, 0.24 eV is the correction for the cell's size, mostly for the ions' polarisation beyond it. The motion and its forces are only those within the cell. By the forces that set off that motion, the phonons' mean energy is 76 meV, and so the Huang–Rhys factor is 5.0. That makes the band 0.40 eV wide at half its height in the cold, and 0.42 eV at 300 K. The two states' parabolas cross 1.6 eV up, which is the classical barrier to capture without light. Any error in HSE06's gap passes into these energies. This capture is at the level (+3/+2), 1.96 eV above the valence-band top and 1.86 eV below the conduction-band bottom. That isn't among the levels above, since the state at a charge of +3 misses being stable by 0.10 eV where it comes nearest. In that state, with two unpaired electrons and 65% of the atoms' spin on three V, it has 5 O at 1.65 to 1.96 Å, and 2 Zn atoms have moved 0.7 to 0.8 Å away from it. Stiff modes rule the phonons' mean energy, and far softer ones the atoms' motion, so that Huang–Rhys factor can't be trusted. This isn't the light of a transition within V's own d or f shells, which wasn't calculated. In our tests in GaN, this method's emission peaks were 0.15 to 0.9 eV too low.", "Where V has a partly filled d or f shell, its levels are less sure, since r²SCAN misplaces such a shell. At a charge of +5 the correction for the cell's size is 2.9 eV. It takes the charge as a point, and hasn't been tested here at so high a charge, so what rests on that state is less sure than usual.", "These numbers aren't settled, and are only for information. With the Fermi level at the valence-band top, the formation energy came out at 0.51 eV at a charge of +1 and 4.22 eV or less at 0. A bound isn't a run's energy, but that of the next charge with a weakly bound carrier added. Counted from the valence-band top, the runs put the level (+2/+1) at 3.25 eV.", "O₂ is taken as no richer than at 1000 K and 1 bar, and all else is at 0 K. With the Fermi level less than 1.72 eV above the valence-band top its energy is below zero, so it would form until it had pushed the Fermi level back.", "The size correction reaches 2.9 eV in the first supercell, so the energy at a charge of +5 and +4 is less sure. Only its likeliest places were calculated, so a lower one may have been missed. Only the nearest neighbours are listed, so longer bonds may be left out. In such a compound of V, HSE06's gap may be too wide as well as too narrow, and the levels' depths err with it. The edges' error also passes into the formation energies of charged states, and of those with a shallow or localised carrier."]}, "run_times": {"this_property": ["Our DFT code, r²SCAN single point (9 atoms, 108 k-points): 6 s on 4 vCPUs (AMD EPYC).", "Our DFT code, HSE06 single point with band energies (9 atoms, 108 k-points, bands at 6 k-points): 59 s on 16 vCPUs (AMD EPYC).", "Our DFT code, r²SCAN single point with band energies (9 atoms, 240 k-points, bands at 4 k-points): 9 s on 4 vCPUs (AMD EPYC).", "Our DFT code, r²SCAN DFPT Γ-point phonons, permittivity and Born charges with their ground state (9 atoms, 144 k-points, further k-points of its own for the field's response): 16 s on 16 vCPUs (AMD EPYC).", "pydefect, finite-size charge corrections, 59 runs: 1 to 4 s each on 4 vCPUs, summing to 2.6 min.", "Its runs, timed or not, include those on the perfect crystal, and any on an element, but not those behind its hull of competing phases."]}}